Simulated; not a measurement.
{"formula": "VB2O4", "space_group": "C2/c", "property": "altermagnetism and spin splitting", "method": {"name": "r²SCAN+U (U = 1 eV on V)", "program": "dft", "known_error": "Its classing of a given order agreed with a second analysis for all 137 antiferromagnets in our tests, so it is as sure as the calculated order and structure."}, "notes": ["The remaining notes are on the crystal's structure and ground state.", "In our tests on oxides, the gap in r²SCAN with a U missed measured ones by 0.5 eV on average, and was about as often too wide as too narrow.", "r²SCAN+U can choose the wrong magnetic order, or give one to a crystal that really has none."], "values": {"is_altermagnet": false, "largest_spin_moment_within_a_sphere_μB": 2.18}, "structure": {"cell": {"a": 9.576, "b": 5.574, "c": 4.443, "beta": 108.67}, "sites": [["V", "4e", 0, 0.1413, 0.25], ["B", "8f", 0.1864, 0.3928, 0.8752], ["O", "8f", 0.1389, 0.4128, 0.5334], ["O", "8f", 0.1481, 0.1508, 0.9797]], "relaxed_in": "r²SCAN+U (U = 1 eV on V)", "starting_structure": "a calculated one from the Open Quantum Materials Database"}, "ground_state": {"method": "r²SCAN+U", "program": "dft", "energy_above_hull_meV_per_atom": 0, "magnetic_order": "antiferromagnetic"}, "notes_on_the_results": {"notes": ["In the calculated order, spins are opposed in all of the V–V pairs at 2.72 Å. The real crystal's pattern can be another.", "It isn't an altermagnet, since a translation takes one spin's atoms to the other's, which makes the two spins' bands the same at every k-point. None of the orders that were searched is one."]}}